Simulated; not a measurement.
{"film": "amorphous In–Ga–Zn oxide (In:Ga:Zn = 2:1:3)", "defect": "one added O", "series": "Added O atoms in amorphous In–Ga–Zn oxide (In:Ga:Zn = 2:1:3), from site to site", "method": "Plane-wave PAW DFT in our DFT code, at the one k-point (¼, ¼, ¼) and at the film's own fixed lattice. r²SCAN found the structures, with the middle of a smooth cutoff at 330 eV in the searches and then at 540 eV. HSE06, DD-PBE0 and HISS are single points at those structures, at 510 eV. DD-PBE0 has 1/ε∞ = 0.26 of exact exchange, by the film's calculated ε∞, and HISS is a double range-separated hybrid. An even number of electrons was relaxed without spin, and then tested for a lower magnetic state in r²SCAN, but in the hybrids only at a peroxide's saddles with a narrow gap. \"HSE06, relaxed\" is no single point, but has each structure converged again in HSE06. At each charge DFT relaxed starting structures about the site. Where a first round of those gave a form of the wanted sort, with an even number of electrons, a learned potential proposed more. The lowest form of that sort was taken, which needn't be the lowest in the cell. Where hops were searched, it then settled, step by step, into any lower minimum that it reaches with its charge kept, either over less than 0.2 eV or, if that minimum is no hop away, by a way no higher than its lowest hop. The film wasn't annealed about it. At −2 the added O is an oxide ion like the rest, and is taken to be the one that is left over when all O are matched to the perfect film's sites by the least movement. At 0 two O are bonded, as a peroxide. The first starts lay within about 3.5 Å of the chosen O, and were followed wherever they relaxed to. The charge −1, which has one hole within 4.2 Å of the added O, was searched from their forms. A single hole counts as trapped if two atoms have at least 0.45 of its spin in r²SCAN, by Hirshfeld's moments. r²SCAN tends to spread a hole, and to distort the film too little about it. It may find none where a hybrid would, and the hybrids' single points may bind one too weakly. That, or a missed form, would make the correlation energy U too low. So a hole was also relaxed in HSE06 directly, with the metals pushed back from one O near the defect, and the spin set there. It began from r²SCAN's lowest minimum, or from the form with no hole, and r²SCAN's starts may include its result. In \"HSE06, relaxed\", levels and comparisons between sites take the lower of the two forms, unless that hole went over 4.2 Å away. Where it's over 0.1 eV the lower, those comparisons leave out the other methods' values that involve this charge, as a film's means always do. They leave out those values in every method where HSE06's hole didn't stay at the defect, and r²SCAN's lies over 0.2 eV above one that spread or went elsewhere. A formation energy has the Fermi level at the same method's conduction edge, counts O from ½O₂ at rest, and has Kumagai and Oba's correction for a charge's images. A level (q/q′) is the Fermi level at which those charges' lowest forms tie. Unless they say otherwise, levels are counted from the same method's conduction edge in the perfect cell, with its atoms at rest, so a positive one is in the band. The valence edge is that cell's highest filled level, and a level under it means that the holes would rather be in the band. Two charges' forms may lie at different places, and what is calculated from both then includes the energy of that move. The edges are from a 2×2×2 mesh through Γ. Electrons that spread over more than a quarter of the atoms are the band's, and give no value. Atoms' charges and spins, lengths and harmonic wavenumbers are r²SCAN's, the last with all but the defect's own atoms held. A free energy adds the ideal gases, those atoms' modes and an O₂'s spin states, less the chosen O's three modes for each O of the film that those atoms include or replace, and no other change in the film's vibrations or edges. To see whether the glass itself had relaxed, each of r²SCAN's forms was undone and relaxed, which can miss a gain. A form one hop away wasn't, and may include one. It's the end of a hop that was recorded, and others may end lower. In, Ga and Zn count as bonded to O, F or N within 2.65, 2.35 and 2.5 Å, and to Cl within 0.35 more. Two anions are bonded within 2.1 Å, or 2.3 with Cl. A metal's count of O leaves out an added O₂. Its bond to O is broken or made if it passes that length by 0.15 Å on both sides. Coordinates are in Å from the middle of the defect's anions, or from the O that has most of a lone hole, as are a form's distances to the chosen site and to other forms. The film's change leaves out any atom that is added or taken out, with its bonds.", "film's_making": "The film is modelled by 7 cubic, periodic and stoichiometric cells of 162 atoms, with no surface and no hydrogen of their own. A learned potential cooled each from a melt, at 10 K/ps from 1,900 to 700 K, at no pressure. 3 more of this film's cells were dropped for beginning to crystallise. r²SCAN relaxed the cells to zero pressure, though a cube keeps a shear stress of about 1 GPa, and aged them: it put a vacancy (neutral, and +2) or a proton at each O, or a hydride beside each metal atom, relaxed, undid that and relaxed again, and kept any form that was over 0.04 eV lower with no O–O or metal–metal bond. A wider search can still find lower ones. A sputtered or ALD film isn't made so, and its structure may differ.", "known_errors": "At 30 sites of ten such defects in three compositions, r²SCAN's search was repeated with up to twice the starts and other random shakes. Of their 55 forms, 51 kept their energy within 0.05 eV. The other four differed by 0.3 to 0.5 eV (20 to 35% of r²SCAN's mean gap), two each way, so a search can miss a lower form. In cells four times as large, relaxed again in r²SCAN at the lower cutoff and with no new search, 55 formation energies moved by 0.13 eV, and 39 levels by 0.12 (root mean squares; both about 9% of that gap). Those of charged added O, of two holes and of two trapped electrons moved by up to 0.5. At the same structures, 16 r²SCAN levels differed in VASP by 0.04 eV, and 47 formation energies by 0.08 (root mean squares; 3 and 6% of that gap). From each method's conduction edge, 27 two-electron levels of added O, and of N, F or Cl in an O's place, lay on average 0.60 eV higher in r²SCAN than in the RPA with G₀W₀'s edge, and 0.42 higher in HSE06 (20 and 14% of G₀W₀'s gap). DD-PBE0's and HISS's differed from the RPA's by 2 and 4% of it (root mean squares).", "lab_check": "No energy or level of this defect in an amorphous film was compared with a measurement, so those and their trends with composition are unchecked. We found no sound measured energy of a peroxide of In, Ga or Zn. In crystals, the enthalpies of making Li₂O₂, SrO₂ and BaO₂ from their metals' oxides and O₂ were compared with measured ones, at 298 K and with r²SCAN's harmonic modes. HSE06's were too high by 0.29 eV for each added O (a root mean square; 49% of their size), which misses our bar of 0.2 eV, DD-PBE0's by 49%, HISS's by 41% and r²SCAN's by 27%. HSE06's changes between metals were off by 17% of the measured changes, within our bar of 50%. HSE06's gap of amorphous InGaZnO₄ is 21% under measured ones, and DD-PBE0's and HISS's are 8 to 9% over.", "cell": {"atoms": "In24 Ga12 Zn36 O90", "side_Å": 12.76, "film's_density_g/cm³": 6.06}, "site": "cell 7, site 161, an O that was chosen at random, apart from its cell's others", "cell's_gap_eV": {"r²SCAN": 1.11, "HSE06": 2.24, "DD-PBE0": 3.03, "HISS": 3.15, "HSE06, relaxed": 2.29}, "calculated_static_permittivity_in_the_correction": 14.4, "charges": [{"charge": "0", "starting_structures": "51", "it_is": "a peroxide ion", "bonds": ["O–O at 1.486 Å"], "its_anions": [{"atom": "O", "its_metals_(and_how_many_O_each_has)": "Zn at 1.95 Å (4 O), Zn at 1.97 Å (5 O), Zn at 2.43 Å (5 O)", "Bader_charge_e": -0.72}, {"atom": "O", "its_metals_(and_how_many_O_each_has)": "Zn at 1.95 Å (5 O), In at 2.22 Å (6 O)", "Bader_charge_e": -0.69}], "from_the_chosen_site_Å": 3.05, "film's_change": {"furthest_move": "O by 0.73 Å", "move_over_0.5_Å": "1 O", "bonds_broken": "2 Zn–O"}, "atoms_within_3.5_Å_xyz": "O -0.44 -0.44 0.41; O 0.44 0.44 -0.41; Zn -0.70 0.08 -1.95; Zn -0.49 0.02 2.32; Zn -0.37 -2.38 0.36; In 2.40 0.65 0.62; O -0.66 2.03 1.96; O -2.75 0.19 -1.35; O 1.58 0.33 2.62; O 2.90 -1.36 0.53; O -0.99 -2.22 2.21; O -0.24 -1.30 -3.13", "its_own_atoms'_wavenumbers_cm⁻¹": [884, 508, 484, 304, 220, 181], "formation_energy_eV": {"r²SCAN": 0.75, "HSE06": 0.88, "DD-PBE0": 0.87, "HISS": 0.68, "HSE06, relaxed": 0.86}, "to_add_for_a_free_energy_eV": {"against": "0.2 bar of O₂"}}, {"charge": "−1", "starting_structures": "9, of which 7 spread the hole over many atoms", "its_anions": [{"atom": "O", "its_metals_(and_how_many_O_each_has)": "Zn at 1.93 Å (4 O), Ga at 1.99 Å (5 O), Zn at 2.04 Å (4 O), Zn at 2.48 Å (6 O)", "Bader_charge_e": -1.07, "spin": 0.41}], "atoms_with_at_least_0.1_of_the_hole's_spin": [{"atom": "O", "its_metals_(and_how_many_O_each_has)": "Zn at 1.94 Å (4 O), Zn at 2.00 Å (4 O), In at 2.31 Å (6 O)", "Bader_charge_e": -1.03, "spin": 0.45, "is_the_defect's_own_atom": false}, {"atom": "O", "its_metals_(and_how_many_O_each_has)": "Zn at 1.93 Å (4 O), Ga at 1.99 Å (5 O), Zn at 2.04 Å (4 O), Zn at 2.48 Å (6 O)", "Bader_charge_e": -1.07, "spin": 0.41, "from_the_first_Å": 2.42, "is_the_defect's_own_atom": true}], "from_the_chosen_site_Å": 4.85, "film's_change": {"furthest_move": "O by 1.19 Å", "move_over_0.5_Å": "6 O, 2 Zn and 1 In", "bonds_broken": "2 In–O and 4 Zn–O", "bonds_made": "4 In–O, 1 Ga–O and 2 Zn–O"}, "atoms_within_3.5_Å_xyz": "O 0.00 0.00 0.00; Zn 1.55 1.03 -0.54; Ga 0.86 -1.33 1.22; Zn -1.68 1.16 -0.16; O -1.28 1.10 1.73; Zn -1.58 -1.82 -0.56; O -0.80 -2.17 1.39; O -2.27 -0.14 -1.56; O 1.79 -2.15 -0.15; O 1.42 -0.09 2.46; O 0.87 1.38 -2.40; Zn -1.92 -0.76 2.07; O 1.49 2.46 0.78; O -0.35 -2.28 -2.03; In 0.71 1.87 2.63; In -0.94 0.57 -3.15", "formation_energy_eV": {"r²SCAN": 0.4, "HSE06": 0.88, "DD-PBE0": 0.55, "HISS": 0.78, "HSE06, relaxed": 0.83}, "of_which_the_images'_correction_in_r²SCAN_eV": 0.03, "the_hole_as_it_relaxed_in_HSE06_directly,_with_that_method's_lengths_and_spins": {"its_anions": [{"atom": "O", "its_metals_(and_how_many_O_each_has)": "Zn at 1.95 Å (4 O), Ga at 2.00 Å (5 O), Zn at 2.07 Å (4 O), Zn at 2.46 Å (6 O)", "spin": 0.46}], "atoms_with_at_least_0.1_of_the_hole's_spin": [{"atom": "O", "its_metals_(and_how_many_O_each_has)": "Zn at 1.94 Å (4 O), Zn at 2.00 Å (4 O), In at 2.31 Å (6 O)", "spin": 0.48, "is_the_defect's_own_atom": false}, {"atom": "O", "its_metals_(and_how_many_O_each_has)": "Zn at 1.95 Å (4 O), Ga at 2.00 Å (5 O), Zn at 2.07 Å (4 O), Zn at 2.46 Å (6 O)", "spin": 0.46, "from_the_first_Å": 2.32, "is_the_defect's_own_atom": true}], "from_the_chosen_site_Å": 4.82, "from_the_other_charges'_forms_Å": {"0": 2.8, "−2": 0.3}, "film's_change": {"furthest_move": "O by 1.19 Å", "move_over_0.5_Å": "5 O, 1 Zn and 1 In", "bonds_broken": "2 In–O and 4 Zn–O", "bonds_made": "3 In–O and 1 Ga–O"}, "formation_energy_eV": {"HSE06, relaxed": 0.83}, "notes": ["This is from a second start. From the first, which isn't counted, the hole went to an O 5.0 Å away, where it lies 0.12 eV lower."]}}, {"charge": "−2", "starting_structures": "39", "it_is": "an oxide ion", "its_anions": [{"atom": "O", "its_metals_(and_how_many_O_each_has)": "Ga at 1.86 Å (4 O), Zn at 1.91 Å (4 O), Zn at 2.01 Å (4 O)", "Bader_charge_e": -1.32}], "from_the_chosen_site_Å": 5.06, "film's_change": {"furthest_move": "O by 1.24 Å", "move_over_0.5_Å": "5 O, 1 In, 1 Zn and 1 Ga", "bonds_broken": "1 In–O, 1 Ga–O and 4 Zn–O", "bonds_made": "3 In–O, 1 Ga–O and 3 Zn–O"}, "atoms_within_3.5_Å_xyz": "O 0.00 0.00 0.00; Ga 0.75 -1.19 1.22; Zn 1.58 1.03 -0.36; Zn -1.67 1.06 0.32; Zn -1.62 -1.88 -0.36; O -2.41 -0.20 -1.15; O 0.93 1.37 -2.22; O -0.78 -2.19 1.61; O -1.44 1.02 2.27; In -0.93 0.47 -2.68; O 1.78 -2.26 0.14; O 1.39 -0.20 2.62; O 1.46 2.38 1.03; O -0.39 -2.35 -1.85; Zn -1.94 -0.88 2.43; In 0.62 1.76 2.86", "its_own_atoms'_wavenumbers_cm⁻¹": [568, 517, 314], "formation_energy_eV": {"r²SCAN": -0.63, "HSE06": -0.57, "DD-PBE0": -1.26, "HISS": -1.24, "HSE06, relaxed": -0.62}, "of_which_the_images'_correction_in_r²SCAN_eV": 0.23, "to_add_for_a_free_energy_eV": {"against": "0.2 bar of O₂"}}], "between_the_charges'_forms_in_r²SCAN_Å": {"0 and −1": 2.9, "0 and −2": 3.0, "−1 and −2": 0.3}, "levels_from_the_conduction_edge_eV": {"(0/−2)": {"r²SCAN": -0.69, "HSE06": -0.73, "DD-PBE0": -1.06, "HISS": -0.96, "HSE06, relaxed": -0.74}, "(0/−1)": {"r²SCAN": -0.35, "HSE06": -0.01, "DD-PBE0": -0.32, "HISS": 0.1, "HSE06, relaxed": -0.03}, "(−1/−2)": {"r²SCAN": -1.03, "HSE06": -1.45, "DD-PBE0": -1.81, "HISS": -2.03, "HSE06, relaxed": -1.45}}, "those_levels_over_the_valence_edge_eV": {"(0/−2)": {"r²SCAN": 0.42, "HSE06": 1.51, "DD-PBE0": 1.97, "HISS": 2.19, "HSE06, relaxed": 1.54}, "(0/−1)": {"r²SCAN": 0.77, "HSE06": 2.23, "DD-PBE0": 2.71, "HISS": 3.25, "HSE06, relaxed": 2.26}, "(−1/−2)": {"r²SCAN": 0.08, "HSE06": 0.79, "DD-PBE0": 1.22, "HISS": 1.12, "HSE06, relaxed": 0.83}}, "correlation_energy_U,_the_second_electron's_level_less_the_first's_eV": {"r²SCAN": -0.68, "HSE06": -1.44, "DD-PBE0": -1.49, "HISS": -2.13, "HSE06, relaxed": -1.43}, "stablest_of_these_charges_at_the_conduction_edge,_before_any_hop": {"r²SCAN": "−2", "HSE06": "−2", "DD-PBE0": "−2", "HISS": "−2", "HSE06, relaxed": "−2"}, "those_methods_agree_on_it": true, "notes": ["At charge −1, r²SCAN's search also reached a form that is 0.25 eV lower, but isn't counted, as it spreads its hole over many atoms."], "note_on_the_runs": "A run of rough relaxations has up to four, with the time of all and the steps of the longest.", "run_times": ["rough r²SCAN relaxations of a search, in our DFT code, 39 runs (162 to 163 atoms): 135 to 2,191 s each on 4 vCPUs (AMD EPYC, Intel Xeon).", "relaxations with a learned potential, and not DFT, 2 runs (163 atoms): 3 to 6 s each on one shared H100.", "r²SCAN relaxation and single point, in our DFT code, 4 runs (163 atoms): 170 to 1,110 s each on 8 vCPUs (AMD EPYC, Intel Xeon).", "single points in HSE06, DD-PBE0, HISS, with the search for lower states, in our DFT code, 5 runs (162 to 163 atoms): 39 to 128 s each on one H100.", "HSE06 relaxation and single point, in our DFT code, 6 runs (163 atoms): 24 to 87 s each on one H100.", "r²SCAN force constants by finite differences, in our DFT code, 3 runs (162 to 163 atoms): 162 to 829 s each on 8 vCPUs (AMD EPYC, Intel Xeon).", "the molecule O₂ in each method, in our DFT code (2 atoms): 46 s on one H200.", "rough r²SCAN relaxations of a search, in our DFT code (162 atoms): 7 s on one H200.", "r²SCAN relaxation and single point, in our DFT code (162 atoms): 12 s on one H200.", "HSE06 relaxation and single point, in our DFT code (162 atoms): 19 s on one H200.", "single points in r²SCAN, HSE06, DD-PBE0, HISS, with the search for lower states, in our DFT code (162 atoms): 110 s on one H200.", "single points in HSE06, with the search for lower states, in our DFT code (162 atoms): 32 s on one H200."]}